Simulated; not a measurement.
{"formula": "Tm2CoGe2", "space_group": "C2/m", "property": "orbital make-up of the electronic states", "method": {"name": "r²SCAN, with Löwdin's projections of the states", "program": "our DFT code", "known_error": "In our tests on 61 crystals, our DFT code and VASP agreed within 0.05 eV on a centre and 1 point on a share nine times in ten, but another choice of orbitals often changes a share by 10 to 60% of itself, and typically moves a centre by 0.1 eV, or by 0.3 for an early metal's d and 0.7 for a metal's p."}, "notes": ["Our DFT code projects the states on free atoms' orbitals, made orthogonal by Löwdin's method, and our own script averages over energy, so counts and shares are approximate.", "A shell's centre is the mean energy of the middle 80% of its filled states, over all its element's atoms, and its marks are the means around their 10% and 90% points. Its count includes its share of the bonds, so a formally empty shell has one too.", "Energies are from the Fermi level, and states are counted down to −12 eV, or −17 for Tm 5d, Ge 4s and Ge 4p. A shell may have gaps between its marks, so its centre is a mean and needn't be a level. Weight in a distant band can pull a mark far out, and the centre too.", "Densities of states are of both spins, and are converged to about 5%, except beside narrow peaks and in dips. Those at the Fermi level are averaged over about 0.1 eV, so beside a steep edge they take in its tail.", "The rest of the states lies in shells that aren't named, such as most elements' outer s, or in no orbital, as between the atoms. Most metals' empty p shells aren't projected on, so their neighbours' counts and shares take in part of that weight.", "The d shell of Tm is wide enough to take in part of the neighbours' states, so its weight in the filled states and at the Fermi level can be too high.", "The remaining notes are on the crystal's structure and ground state.", "Tm is calculated as trivalent, with its 4f electrons held in the core, so their moment and levels are left out. Its PAW file is pslibrary's, regenerated with an added f projector that was set by agreement with VASP.", "r²SCAN puts the magnetic metals Cr, Fe and Co too low in energy beside many of their compounds, so one that has been made can seem unstable, most of all where that element is among its competing phases."], "caution": "The crystal's structure or ground state is in some doubt; see the notes after the results.", "structure": {"cell": {"a": 10.218, "b": 4.131, "c": 10.017, "beta": 117.27}, "sites": [["Tm", "4i", 0.0075, 0, 0.3334], ["Tm", "4i", 0.1895, 0, 0.1164], ["Co", "4i", 0.2724, 0, 0.6589], ["Ge", "4i", 0.3445, 0, 0.4398], ["Ge", "4i", 0.4853, 0, 0.1211]], "relaxed_in": "r²SCAN", "starting_structure": "a calculated one from the Materials Project"}, "values": {"filled_shells": {"Tm 5d": {"electrons_per_atom": 2.1, "centre_eV": -2.61, "lower_mark_eV": -7.9, "upper_mark_eV": -0.5}, "Co 3d": {"electrons_per_atom": 7.9, "centre_eV": -1.59, "lower_mark_eV": -3.1, "upper_mark_eV": -0.6}, "Ge 4s": {"electrons_per_atom": 1.3, "centre_eV": -9.01, "lower_mark_eV": -10.5, "upper_mark_eV": -5.5}, "Ge 4p": {"electrons_per_atom": 3.0, "centre_eV": -2.99, "lower_mark_eV": -5.5, "upper_mark_eV": -1.0}}, "states_at_the_fermi_level_per_eV_per_atom": 0.46, "mean_states_per_eV_per_atom_in_ranges_from_the_fermi_level": {"−1.5 to 0 eV": 0.92, "−0.3 to 0 eV": 0.53, "0 to 0.3 eV": 0.41, "0 to 1.5 eV": 0.51}, "shares_at_the_fermi_level_percent": {"Co 3d": 39, "Tm 5d": 38, "Ge 4p": 17, "Ge 4s": 1, "the rest": 5}, "states_at_the_fermi_level_per_eV_per_atom_of_its_element": {"Tm 5d": 0.44, "Co 3d": 0.88, "Ge 4s": 0.012, "Ge 4p": 0.19}}, "ground_state": {"method": "r²SCAN", "program": "our DFT code", "energy_above_hull_meV_per_atom": 14, "magnetic_order_without_4f_moments": "antiferromagnetic"}, "notes_on_the_results": {"notes": ["Within 1.5 eV of the Fermi level the density of states, per eV and atom and averaged over about 0.1 eV, is highest (1.32) at −1.15 eV. Within 1.5 eV of the Fermi level it is lowest (0.24) at +1.10 eV.", "The remaining notes are on the crystal's structure and ground state.", "DFT often gives a metal weak moments, outside its 4f shells, that the real one lacks, so this one's may not be real."]}, "run_times": {"this_property": ["Our DFT code, r²SCAN single point with density of states (20 atoms, 144 k-points, 1,024-point k-mesh for the density of states, spin-polarised): 6.3 min on 16 vCPUs (AMD EPYC)."]}}